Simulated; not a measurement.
{"material": "amorphous Ca₀.₆Y₀.₄O₁.₂ on GaN", "family": "amorphous insulators on GaN and silicon carbide", "design": {"channel": "GaN", "host": "Ca", "guest": "Y", "share": 0.4, "nitrogen": 0}, "what": "one cell of amorphous Ca₀.₆Y₀.₄O₁.₂", "formula": "Ca30Y20O60", "method": "Quenched from the melt with the learned potential PET-MAD, which also gave the vibrations, and relaxed with its cell in r²SCAN (our DFT code). The gap with vibrations is from one snapshot, so its difference from the gap at rest is noisy. A gap is at Γ. It passes over one filled level for every 20 anions, and up to as many empty ones that are spread over fewer than ten atoms. The optical permittivity is from r²SCAN in VASP.", "check_against_measurements": {"summary": "Barriers for holes were compared with 18 photoemission values from three groups, mostly of simple oxides on GaN. A change of insulator within one group's values was 0.63 eV off, against 1.03 eV for predicting no change, but among the metal oxides alone it was hardly better than predicting no change. Barriers for electrons failed the same check (1.6 eV off, no better than no change), and oxynitrides, the interface's own dipole and the other properties are unchecked.", "properties": {"barrier for holes": {"bar": "missed, with an error in a change of 0.63 eV, where 0.5 was allowed and predicting no change gives 1.03", "least_change_taken_as_resolved": "0.65 eV"}}, "failed": {"barrier for electrons": "an error in a change of 1.63 eV, against a bar of 0.50 and 1.60 for predicting no change"}}, "known_limit": "Against 12 measured cases on GaN and SiC, ten of this method's conduction edges were within about 0.8 eV, as often high as low. MgO's was about 3 eV too low, and that of an oxide of Al and Ti 1.5 eV too high. So a change in the barrier for electrons between insulators was no better than predicting none.", "caveats": ["By our own rule, a cell is partly crystallised if its cations' strongest Bragg peak is over half a perfect crystal's. Glassy ones have 0.15 to 0.4 of it, and some lie between.", "The hybrid's gaps of these glasses can miss those of real films by about 2 eV either way. Silica's is 9.9 eV against a measured 8.9 (Afanas'ev and Stesmans, 2000), and MgO's barriers on GaN are 2.3 eV for holes and 0.1 for electrons, against a measured 1.2 and 2.8 (Supardan and colleagues, 2019)."], "quench_ps": 13.8, "partly_crystallised": false, "density_g_cm3": 3.684, "optical_permittivity_zz": 3.411, "gap_ev": {"r2scan": 3.378, "hse06": 4.331, "dielectric_dependent_pbe0": 5.426, "dielectric_dependent_pbe0_with_vibrations": 5.264}, "cations": {"Ca": {"anions_around": 4.967, "median_bond_angstrom": 2.323}, "Y": {"anions_around": 5.8, "median_bond_angstrom": 2.278}}, "largest_force_left_ev_angstrom": 0.03, "structure_from_learned_potential": {"lattice_angstrom": [[12.145, 0.0, 0.0], [0.0, 12.145, 0.0], [0.0, 0.0, 12.145]], "sites_fractional": [["Ca", 0.373, 0.7282, 0.8078], ["O", 0.214, 0.673, 0.4582], ["Y", 0.845, 0.3283, 0.2489], ["Ca", 0.8029, 0.3438, 0.5134], ["O", 0.0614, 0.5713, 0.0138], ["O", 0.9685, 0.4242, 0.3586], ["O", 0.4932, 0.5349, 0.2484], ["Y", 0.867, 0.5919, 0.3751], ["Y", 0.8478, 0.5924, 0.654], ["O", 0.3615, 0.0677, 0.5359], ["Y", 0.1114, 0.5324, 0.4124], ["O", 0.0284, 0.2276, 0.7301], ["O", 0.2939, 0.2265, 0.2294], ["O", 0.5288, 0.7691, 0.4972], ["Y", 0.3498, 0.2291, 0.4737], ["Ca", 0.5627, 0.411, 0.3965], ["Y", 0.5751, 0.6077, 0.5813], ["O", 0.0216, 0.6624, 0.2881], ["Ca", 0.6241, 0.5594, 0.8466], ["Ca", 0.2307, 0.9321, 0.8571], ["O", 0.8796, 0.9788, 0.1215], ["Ca", 0.3307, 0.4657, 0.6165], ["Ca", 0.8182, 0.8084, 0.8359], ["O", 0.4462, 0.5253, 0.4844], ["Y", 0.3599, 0.6155, 0.3531], ["O", 0.3244, 0.7224, 0.21], ["O", 0.2066, 0.3949, 0.4916], ["O", 0.6747, 0.9313, 0.8612], ["O", 0.7718, 0.225, 0.1104], ["Ca", 0.1665, 0.0203, 0.5495], ["Ca", 0.3618, 0.3976, 0.1518], ["O", 0.3065, 0.3059, 0.9587], ["O", 0.2009, 0.757, 0.7882], ["O", 0.6868, 0.6872, 0.723], ["Ca", 0.5908, 0.8446, 0.6694], ["Ca", 0.0835, 0.3699, 0.6321], ["O", 0.9065, 0.4198, 0.643], ["Y", 0.8736, 0.3134, 0.786], ["O", 0.4222, 0.9989, 0.2865], ["O", 0.7342, 0.4588, 0.3411], ["O", 0.8603, 0.7069, 0.9841], ["Ca", 0.8973, 0.7731, 0.1488], ["Ca", 0.7384, 0.0618, 0.0267], ["O", 0.4583, 0.575, 0.7342], ["O", 0.5568, 0.1409, 0.7917], ["Ca", 0.0545, 0.7306, 0.9086], ["Ca", 0.378, 0.4528, 0.8678], ["Ca", 0.6693, 0.364, 0.0192], ["Y", 0.4745, 0.214, 0.9461], ["O", 0.8073, 0.2053, 0.3792], ["Ca", 0.4137, 0.9163, 0.4516], ["O", 0.3026, 0.5398, 0.0207], ["O", 0.0377, 0.8719, 0.5283], ["Ca", 0.0947, 0.7272, 0.6357], ["Ca", 0.1491, 0.4369, 0.9374], ["Ca", 0.8564, 0.8944, 0.5538], ["O", 0.8415, 0.1466, 0.876], ["Ca", 0.1994, 0.2199, 0.8136], ["O", 0.7623, 0.6777, 0.5028], ["O", 0.1849, 0.0517, 0.7299], ["O", 0.0846, 0.7881, 0.0969], ["O", 0.7769, 0.4592, 0.8508], ["O", 0.9935, 0.2154, 0.2137], ["O", 0.234, 0.993, 0.1199], ["O", 0.4262, 0.8063, 0.9798], ["O", 0.231, 0.5056, 0.2698], ["O", 0.5465, 0.0681, 0.0478], ["O", 0.8022, 0.4606, 0.1204], ["O", 0.787, 0.957, 0.3838], ["O", 0.1788, 0.1612, 0.4275], ["O", 0.9842, 0.6063, 0.5238], ["Y", 0.0016, 0.0571, 0.803], ["Ca", 0.9467, 0.2187, 0.0301], ["O", 0.2415, 0.9127, 0.4097], ["Y", 0.8888, 0.5275, 0.9797], ["Y", 0.165, 0.634, 0.1445], ["Y", 0.7253, 0.068, 0.7443], ["O", 0.8739, 0.9624, 0.7205], ["O", 0.6475, 0.4408, 0.5806], ["Y", 0.0618, 0.9617, 0.077], ["Y", 0.1034, 0.813, 0.3756], ["O", 0.5967, 0.5602, 0.0267], ["O", 0.0937, 0.1275, 0.962], ["O", 0.7394, 0.2302, 0.6537], ["O", 0.5457, 0.3672, 0.8609], ["O", 0.5122, 0.3019, 0.1008], ["O", 0.7611, 0.6963, 0.2578], ["O", 0.4343, 0.8961, 0.7511], ["Ca", 0.4393, 0.644, 0.0788], ["Ca", 0.3957, 0.0783, 0.7092], ["O", 0.9765, 0.3691, 0.9293], ["O", 0.0568, 0.9684, 0.2792], ["Y", 0.5057, 0.9531, 0.9122], ["O", 0.5207, 0.2303, 0.3988], ["Ca", 0.3767, 0.8872, 0.1461], ["O", 0.4061, 0.2874, 0.6382], ["Ca", 0.6739, 0.1056, 0.4565], ["Ca", 0.2486, 0.1589, 0.0533], ["Y", 0.6675, 0.5596, 0.1913], ["Ca", 0.6809, 0.8026, 0.3877], ["O", 0.6739, 0.9805, 0.5909], ["O", 0.9479, 0.6951, 0.7506], ["O", 0.2155, 0.4176, 0.7616], ["O", 0.0454, 0.9143, 0.9027], ["Ca", 0.126, 0.2985, 0.3173], ["Y", 0.9008, 0.0606, 0.284], ["O", 0.3544, 0.0799, 0.9016], ["Y", 0.5777, 0.3086, 0.6943], ["Ca", 0.4989, 0.1577, 0.2205], ["Y", 0.2342, 0.0486, 0.2947]]}, "structure_after_r2scan": {"lattice_angstrom": [[11.994, 0.093, -0.04], [0.093, 12.193, 0.039], [-0.04, 0.039, 12.146]], "sites_fractional": [["Ca", 0.3746, 0.7271, 0.8085], ["O", 0.2166, 0.6692, 0.4625], ["Y", 0.8467, 0.3279, 0.2487], ["Ca", 0.8, 0.3408, 0.5118], ["O", 0.0599, 0.5727, 0.0132], ["O", 0.9724, 0.4223, 0.3565], ["O", 0.4965, 0.54, 0.2477], ["Y", 0.8697, 0.5882, 0.3795], ["Y", 0.8469, 0.5859, 0.661], ["O", 0.3611, 0.0685, 0.5347], ["Y", 0.1172, 0.5302, 0.4105], ["O", 0.0274, 0.2297, 0.7328], ["O", 0.295, 0.2261, 0.2345], ["O", 0.5266, 0.7649, 0.4924], ["Y", 0.3464, 0.2308, 0.4728], ["Ca", 0.5621, 0.4121, 0.3949], ["Y", 0.5765, 0.6069, 0.58], ["O", 0.0241, 0.6611, 0.2912], ["Ca", 0.6229, 0.5592, 0.8448], ["Ca", 0.2338, 0.9308, 0.8544], ["O", 0.8788, 0.9797, 0.1224], ["Ca", 0.3301, 0.4668, 0.6151], ["Ca", 0.8144, 0.8059, 0.835], ["O", 0.4459, 0.5246, 0.4835], ["Y", 0.365, 0.6241, 0.3553], ["O", 0.3232, 0.7256, 0.2086], ["O", 0.2107, 0.3878, 0.4888], ["O", 0.6717, 0.9305, 0.8575], ["O", 0.7694, 0.2245, 0.1119], ["Ca", 0.1688, 0.0148, 0.5506], ["Ca", 0.359, 0.4011, 0.153], ["O", 0.3032, 0.3082, 0.9608], ["O", 0.2013, 0.7556, 0.7887], ["O", 0.6829, 0.689, 0.7232], ["Ca", 0.5866, 0.8451, 0.6707], ["Ca", 0.0832, 0.3664, 0.627], ["O", 0.9057, 0.4136, 0.6381], ["Y", 0.8725, 0.3151, 0.784], ["O", 0.4266, 0.9995, 0.2866], ["O", 0.7353, 0.4575, 0.3388], ["O", 0.8561, 0.7098, 0.9868], ["Ca", 0.8956, 0.7752, 0.1503], ["Ca", 0.7384, 0.0641, 0.0261], ["O", 0.4571, 0.5724, 0.7332], ["O", 0.5552, 0.1414, 0.7924], ["Ca", 0.0551, 0.7333, 0.9084], ["Ca", 0.3772, 0.4535, 0.8686], ["Ca", 0.6644, 0.3642, 0.0251], ["Y", 0.4735, 0.214, 0.9462], ["O", 0.809, 0.2042, 0.3776], ["Ca", 0.4215, 0.9206, 0.4519], ["O", 0.3026, 0.5425, 0.0197], ["O", 0.0414, 0.867, 0.5287], ["Ca", 0.0963, 0.7195, 0.6355], ["Ca", 0.1463, 0.4383, 0.9339], ["Ca", 0.8606, 0.8949, 0.556], ["O", 0.8386, 0.1483, 0.8748], ["Ca", 0.1994, 0.2196, 0.8155], ["O", 0.76, 0.6694, 0.5053], ["O", 0.1837, 0.0527, 0.7293], ["O", 0.0823, 0.7889, 0.0984], ["O", 0.7875, 0.4781, 0.8306], ["O", 0.9954, 0.2136, 0.2113], ["O", 0.2353, 0.996, 0.1222], ["O", 0.4255, 0.8087, 0.9804], ["O", 0.2371, 0.5102, 0.2697], ["O", 0.5457, 0.069, 0.0473], ["O", 0.803, 0.4594, 0.1175], ["O", 0.7904, 0.9564, 0.3861], ["O", 0.1731, 0.1572, 0.4296], ["O", 0.9883, 0.5971, 0.5277], ["Y", 0.002, 0.0586, 0.804], ["Ca", 0.9448, 0.2206, 0.0289], ["O", 0.2476, 0.9086, 0.4102], ["Y", 0.8868, 0.5317, 0.9765], ["Y", 0.1651, 0.6352, 0.1443], ["Y", 0.7238, 0.0674, 0.7431], ["O", 0.8751, 0.9628, 0.7208], ["O", 0.6463, 0.4384, 0.5798], ["Y", 0.0624, 0.9625, 0.0776], ["Y", 0.1076, 0.8113, 0.3757], ["O", 0.5976, 0.5589, 0.0251], ["O", 0.092, 0.1285, 0.9622], ["O", 0.7363, 0.2257, 0.6485], ["O", 0.5503, 0.3662, 0.8615], ["O", 0.5088, 0.3029, 0.1017], ["O", 0.7621, 0.6967, 0.2606], ["O", 0.4282, 0.8976, 0.753], ["Ca", 0.4391, 0.645, 0.079], ["Ca", 0.394, 0.0808, 0.7078], ["O", 0.9725, 0.3705, 0.9297], ["O", 0.059, 0.9671, 0.2808], ["Y", 0.5035, 0.9548, 0.9126], ["O", 0.5203, 0.2322, 0.4001], ["Ca", 0.3787, 0.8886, 0.1476], ["O", 0.4026, 0.2861, 0.639], ["Ca", 0.6749, 0.1068, 0.4576], ["Ca", 0.2456, 0.1616, 0.0563], ["Y", 0.6712, 0.5619, 0.1911], ["Ca", 0.6838, 0.8013, 0.3917], ["O", 0.6688, 0.9791, 0.5905], ["O", 0.9478, 0.6933, 0.7524], ["O", 0.213, 0.4202, 0.7592], ["O", 0.0491, 0.9159, 0.9035], ["Ca", 0.124, 0.2948, 0.319], ["Y", 0.9011, 0.0606, 0.2842], ["O", 0.3516, 0.0843, 0.9007], ["Y", 0.5754, 0.3076, 0.6929], ["Ca", 0.4964, 0.1599, 0.2225], ["Y", 0.2345, 0.0475, 0.2979]]}, "run_times": ["r²SCAN and HSE06 on the channel's crystal in our DFT code (4 atoms): 11 s on 16 vCPUs (Intel Xeon).", "melt, quench and vibrations of the glass with PET-MAD, 6 runs (110 atoms): 2,236 to 2,325 s each on 4 vCPUs (AMD EPYC).", "r²SCAN relaxation of the glass in our DFT code, 6 runs (110 atoms): 191 to 569 s each on 16 vCPUs (Intel Xeon).", "levels of the glass in our DFT code, once with HSE06 and twice with dielectric-dependent PBE0, 6 runs (110 atoms): 421 to 804 s each on 16 vCPUs (Intel Xeon).", "melt and quench of the insulator on the channel with PET-MAD, 10 runs (287 atoms): 636 to 1,698 s each on 16 vCPUs (AMD EPYC, Intel Xeon).", "r²SCAN relaxation of the stack in our DFT code, 10 runs (377 atoms): 643 to 1,570 s each on 16 vCPUs (Intel Xeon)."]}